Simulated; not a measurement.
{"formula": "Tl3SnV2F9", "space_group": "P-3m1", "property": "band gap", "method": {"name": "HSE06, without phonons or spin–orbit coupling, but for the values that name the coupling", "program": "dft", "known_error": "In our tests on 44 magnetic insulators of 3d metals, HSE06 missed the measured gap, mostly an edge of absorption, by 0.7 eV on average, and was usually too wide."}, "notes": ["HSE06's band edges were sought on its k-mesh, at points where the ground state's bands lie at or near their edges, and where its own levels pointed to a narrower gap. So a place that symmetry doesn't fix is usually taken from those bands, and is only rough.", "HSE06 can hold up moments and open a false gap in a compound that is really a metal, as many with one d electron or a mixed valence are.", "That is with the moments along c, and is only an estimate, since a magnet's band edges may be other states in the two methods.", "Coordinates of k are in the reciprocal axes of the conventional cell.", "The remaining notes are on the crystal's structure and ground state.", "r²SCAN+U can choose the wrong magnetic order, or give one to a crystal that really has none."], "structure": {"cell": {"a": 6.077, "c": 7.689}, "sites": [["Tl", "1a", 0, 0, 0], ["Tl", "2d", "1/3", "2/3", 0.3051], ["Sn", "1b", 0, 0, 0.5], ["V", "2d", "1/3", "2/3", 0.8479], ["F", "3e", 0.5, 0, 0], ["F", "6i", 0.1735, 0.8265, 0.6931]], "relaxed_in": "r²SCAN+U (U = 1 eV on V)", "starting_structure": "a calculated one from the Alexandria database"}, "values": {"band_gap_eV": 2.04, "gap_type": "direct", "valence_top_at": "near k = (0.31, 0.31, 0.5)", "conduction_bottom_at": "near k = (0.31, 0.31, 0.5)", "least_direct_gap_eV": 2.04, "band_gap_with_spin_orbit_eV": 1.79, "sizes_of_the_largest_moments_within_atomic_spheres_μB": {"V": 2.25}}, "ground_state": {"method": "r²SCAN+U", "program": "dft", "energy_above_hull_meV_per_atom": 90, "band_gap_eV": 1.22, "band_gap_with_spin_orbit_eV": 0.97, "magnetic_order": "antiferromagnetic"}, "notes_on_the_results": {"notes": ["The valence bands are as high at M, to within 0.01 eV.", "The gap with spin–orbit coupling is HSE06's, less the 0.25 eV that the coupling takes from the gap in r²SCAN+U on this structure."]}, "run_times": {"this_property": ["HSE06 single point with band energies (15 atoms, 36 k-points, bands at 4 k-points, spin-polarised): 70 s on 16 vCPUs (Intel Xeon)."]}}